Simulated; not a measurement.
{"material": "amorphous Y₈₆La₈Al₆ oxide", "family": "amorphous high-κ oxides", "design": {"base": "Y", "second": "Al", "second_percent": 6, "third": "La", "third_percent": 8, "fourth": null, "fourth_percent": 0, "nitrogen": 0}, "nominal_atomic_percent": {"Al": 2.4, "La": 3.2, "O": 60.0, "Y": 34.4}, "method": "The learned potential PET-MAD-S 1.6 cooled 6 melts of about 100 atoms (starting temperature 3600 to 4100 K) at 79 to 760 K/ps, with its pressure corrected to DFT's, to 45% of their starting temperature, and then to 300 K in a few ps. r²SCAN+rVV10 then relaxed each glass's atoms and volume at 0 K. Springs kept the hot anions from pairing. So fast a quench leaves more disorder than a real glass has, and the composition may really crystallise or unmix. VASP then calculated the cells in r²SCAN+rVV10 at one k-point, without spin. A cell counts as relaxed if no force is over 0.15 eV/Å. A learned potential proposes how the ions follow a strain or a field, and directions in which it slides are pinned. That can leave one cell's modulus a fifth too high. The moduli are Voigt's averages, an upper bound. Neighbours are counted within 1.32 times the cation's usual distance to its three nearest anions, and their means are over the cations. The mean bond length averages each kind of bond's median. The formation energy is from the elements' crystals and molecules, whose runs had their own cutoff and k-meshes, with no correction. The electrons' responses are plain r²SCAN's. The spectrum is of independent electrons on a finer mesh, with the empty bands raised by HSE06's shift. Tauc's line is fitted where α is 30,000 to 200,000 per cm, and no gap is given where it ends well below the cells' lowest transitions. The index is at 633 nm, from ε∞ in a finite field, with that spectrum's dispersion.", "check_against_measurements": {"summary": "Against measurements on dense films and bulk glasses of oxides and oxynitrides, this method's mean error, and its root-mean-square error in a change, were: density 1% low and 5% (45 cases); Young's modulus 18% low and 21% (29 cases); index 1% high and 3% (34 cases); dielectric constant κ 3% low and 37% (76 cases); Tauc gap 13% low and 23% (31 cases, and 1 with no value). Over amorphous materials of all sorts, they were 1% high and 2% for 50 bond lengths, and 1% high and 13% for 53 coordination numbers. No formation energy or thermal conductivity was compared.", "properties": {"density": {"bar": "met", "least_change_taken_as_resolved": "12%"}, "Young's modulus": {"bar": "missed, with an error in a change of 21% (23% among films), against a bar of 11% and 64% for predicting no change", "least_change_taken_as_resolved": "26%"}, "refractive index": {"bar": "missed, with an error in a change of 4.1% among films, against a bar of 3.5% and 19% for predicting no change", "least_change_taken_as_resolved": "7%"}, "dielectric constant κ": {"bar": "missed, with an error in a change of 37% (45% among films), against a bar of 15% and 90% for predicting no change", "least_change_taken_as_resolved": "57%"}, "Tauc gap": {"bar": "missed, with an error in a change of 23%, against a bar of 9% and 39% for predicting no change", "least_change_taken_as_resolved": "26%"}, "mean bond length": {"bar": "missed, with an error in a change of 2.7% among films, against a bar of 2% and 22% for predicting no change", "least_change_taken_as_resolved": "4%"}, "mean coordination number": {"bar": "missed, with an error in a change of 13% (15% among films), against a bar of 10% and 69% for predicting no change", "least_change_taken_as_resolved": "17%"}}}, "caution": "Some of these results are doubtful; see the notes after them.", "density_g_per_cm3": {"mean": 5.167, "standard_error": 0.041, "cells": 5}, "youngs_modulus_gpa": {"mean": 115.349, "standard_error": 3.988, "cells": 5}, "refractive_index": {"mean": 1.978, "standard_error": 0.005, "cells": 3}, "static_dielectric_constant": {"mean": 17.679, "standard_error": 0.219, "cells": 3}, "tauc_gap_ev": {"mean": 5.261, "standard_error": 0.174, "cells": 3}, "mean_coordination": {"mean": 6.03, "standard_error": 0.049, "cells": 5}, "mean_bond_length_angstrom": {"mean": 2.278, "standard_error": 0.003, "cells": 5}, "formation_energy_ev_per_atom": {"mean": -3.766, "standard_error": 0.006, "cells": 5}, "reuss_lower_bound_on_youngs_modulus_gpa": 105.95, "neighbours": {"Al": {"O": {"number": 4.417, "median_distance_angstrom": 1.8}}, "La": {"O": {"number": 6.562, "median_distance_angstrom": 2.491}}, "O": {"Al": {"number": 0.177, "median_distance_angstrom": 1.8}, "La": {"number": 0.35, "median_distance_angstrom": 2.491}, "Y": {"number": 3.493, "median_distance_angstrom": 2.28}}, "Y": {"O": {"number": 6.093, "median_distance_angstrom": 2.28}}}, "spectrum": {"note": "Near and below the gap it includes the defect states that so fast a quench leaves.", "photon_energy_ev": [4.3, 4.8, 5.3, 5.8, 6.3, 6.8, 7.3, 7.8, 8.3], "epsilon_2": [0.0, 0.004, 0.066, 0.298, 0.934, 2.141, 3.326, 4.091, 4.531]}, "notes_on_the_results": {"remarks": ["2 of the 6 melts showed Bragg peaks at first, and ended amorphous only when cooled again, faster.", "1 of the 6 melts ended with crystallites or stacked layers, and is left out.", "HSE06's highest filled and lowest empty levels at Γ, which may be a defect's, lie 4.50, 4.92, 5.14 eV apart in the cells. It puts the six levels on each side of the gap 1.08 eV further apart, on average, than r²SCAN does.", "Tauc's line is fitted to the cells' mean r²SCAN spectrum of independent electrons, raised by that much, where α is 30,000 to 200,000 cm⁻¹. α first reaches 10,000 cm⁻¹ at 5.40 eV and 100,000 cm⁻¹ at 6.25 eV.", "The cells' own indices are 1.975, 1.971, 1.988, and those cells' mean density is 5.112 g/cm³."]}, "run_times": ["melt and quench on the learned potential PET-MAD-S 1.6 (with VASP's single points, to correct its pressure), 6 runs (100 atoms): 8,146 to 15,753 s each on 4 vCPUs (AMD EPYC).", "r²SCAN+rVV10 relaxation in VASP, 5 runs (100 atoms): 310 to 1,238 s each on 16 vCPUs (AMD EPYC, Intel Xeon).", "r²SCAN response to a field in VASP, 3 runs (100 atoms): 1,813 to 2,669 s each on 16 vCPUs (AMD EPYC, Intel Xeon).", "r²SCAN+rVV10 force constants in VASP, 3 runs (100 atoms): 886 to 940 s each on 16 vCPUs (AMD EPYC, Intel Xeon).", "r²SCAN+rVV10 elastic constants in VASP, 5 runs (100 atoms): 1,001 to 1,176 s each on 16 vCPUs (AMD EPYC, Intel Xeon).", "HSE06 levels in VASP, 3 runs (100 atoms): 365 to 639 s each on 16 vCPUs (AMD EPYC, Intel Xeon).", "r²SCAN optical spectrum in VASP, 3 runs (100 atoms): 804 to 1,278 s each on 16 vCPUs (Intel Xeon)."]}